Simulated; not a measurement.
{"material": "Au(001) on SiO₂(101) (α-cristobalite structure)", "family": "metal films on oxides and halides", "design": {"metal": "Au(001)", "substrate": "cristobalite-SiO2(101)"}, "interface": "Au(001) on SiO₂(101) (α-cristobalite structure)", "metal_structure": "fcc", "model": "A clean film on a clean face, at 0 K. It is strained to a common cell with at least six of its atoms to a layer, and never to a smaller one or a multiple of that, even where the two lattices match, so it usually meets the face at many different sites. The work of adhesion is the work to part them, or twice the metal's surface energy if that is less. The contact angle follows from it by the Young–Dupré equation.", "method": "r²SCAN+rVV10 with PAW, in the DFT code. The learned potential PET-MAD searched for the face's reconstruction and the film's placing, and DFT relaxed the lowest that it found, with the ceramic's lower half held and the film's outer layers rigid. There is no dipole correction. The search had left different reconstructions on the slab's top and its underside, and the film was laid on each. The first is the top's, and the second is the underside's, copied to the top. The work is counted from the more stable interface, which is the second, to the lower of the two bare slabs and of the two free films. The structures, the distances and the work before the sides relax are that interface's. The ceramic's surface energy is that of a slab with the lower of those two reconstructions on both sides, by r²SCAN+rVV10, with its own PAW datasets and a smooth cutoff centred on 540 eV. Each material's crystal, the ceramic's surface energy and the metal's were calculated once beforehand, and aren't among this design's timed runs. The crystals are from the DFT code, and a surface energy whose method isn't given above is from the DFT code.", "check_against_measurements": {"summary": "The work of adhesion was compared with published wetting, mostly read at second hand (Harding 1970, Ogino 1973, Li 1992, Gladkikh 2015, and others). Nearly all is of liquid drops, whose works were divided by 0.78, the median ratio of the liquids' measured tensions to the calculated surface energies. On 46 pairs, changes were 0.73 J/m² off, against 0.84 for predicting none, but changes of substrate alone were no better than predicting none, and Fe, Co and Ni on silica came out about 1 J/m² too low. So the least change is supported only for a change of metal. A single contact angle, fitted to all pairs, does better, at 0.60. Pairs that reacted in the laboratory were left out, though some are allowed here, such as Ti on MgO. The angle was not scored, and the height and the barrier are unchecked. Three pairs that were found later, on Y₂O₃ and BaTiO₃, were missed by 0.4 to 0.6 J/m², and leave those figures nearly as they are. Only 16 of the listed crystals were compared, so the rest are unchecked, as are films of Sb, Bi and compounds.", "properties": {"work of adhesion": {"bar": "missed, with an error in a change of 0.73 J/m² where at most 0.45 was allowed, and 73% of signs right where 80% were needed", "least_change_taken_as_resolved": "0.8 J/m²"}}, "failed": {"a work of adhesion's change between two substrates": "an error in a change of 0.68 J/m², against a bar of 0.45 and 0.60 for predicting no change"}}, "caution": "Some of these results are doubtful; see the notes after them.", "work_of_adhesion_J_per_m2": null, "work_to_part_J_per_m2": null, "work_to_part_before_sides_relax_J_per_m2": null, "work_to_part_by_PET_MAD_J_per_m2": null, "given_back_as_sides_relax_J_per_m2": null, "contact_angle_degrees": null, "metal_surface_energy_J_per_m2": 1.39, "ceramic_surface_energy_mean_of_both_faces_J_per_m2": 0.78, "first_layer_above_highest_ceramic_atom_angstrom": null, "first_layer_to_nearest_ceramic_atom": null, "in_the_top_angstrom_of_a_cell_of_the_bare_face": "1 O, for the reconstruction under the film", "area_angstrom2": 122.5, "film_principal_strains": [0.0564, -0.015], "angle_as_laid_between_film_shortest_in_plane_bond_and_face_shortest_repeat_degrees": 12.0, "k_mesh": [3, 2, 1], "electron_barrier_with_HSE06_edges_eV": null, "ceramic_HSE06_gap_on_its_mesh_eV": 7.63, "barrier_range_over_the_middle_atoms_eV": null, "barrier_definition": "The bulk's HSE06 conduction edge, lined up on the electrostatic potential at the slab's middle atoms, less the slab's r²SCAN+rVV10 Fermi level. The range is the span of those atoms' line-ups. That span is between single sites of a thin, relaxed slab, and isn't the mean's error. In 173 test designs the innermost atoms alone moved the mean by at most about 0.25 eV.", "crystals": ["SiO₂ is indexed in P41212, with a = 4.897 Å, c = 6.746 Å, as DFT relaxed it. It started from the Crystallography Open Database's entry 9009686, which PET-MAD relaxed first."], "structure_relaxed_by_PET_MAD": {"cell_angstrom": [[-8.336, 4.897, 0.0], [-8.336, -9.794, 0.0], [0.0, 0.0, 35.084]], "elements": ["O", "O", "O", "O", "O", "O", "Si", "Si", "Si", "O", "O", "O", "Si", "Si", "Si", "O", "O", "O", "O", "O", "O", "Si", "Si", "Si", "O", "O", "O", "Si", "Si", "Si", "O", "O", "O", "O", "O", "O", "O", "O", "O", "O", "O", "O", "Si", "Si", "Si", "O", "O", "O", "Si", "Si", "Si", "O", "O", "O", "O", "O", "O", "Si", "Si", "Si", "O", "O", "O", "Si", "Si", "Si", "O", "O", "O", "O", "O", "O", "O", "O", "O", "O", "O", "O", "Si", "Si", "Si", "O", "O", "O", "Si", "Si", "Si", "O", "O", "O", "O", "O", "O", "Si", "Si", "Si", "O", "O", "O", "Si", "Si", "Si", "O", "O", "O", "O", "O", "O", "O", "O", "O", "O", "O", "O", "Si", "Si", "Si", "O", "O", "O", "Si", "Si", "Si", "O", "O", "O", "O", "O", "O", "Si", "Si", "Si", "O", "O", "O", "Si", "Si", "Si", "O", "O", "O", "O", "O", "O", "Au", "Au", "Au", "Au", "Au", "Au", "Au", "Au", "Au", "Au", "Au", "Au", "Au", "Au", "Au", "Au", "Au", "Au", "Au", "Au", "Au", "Au", "Au", "Au", "Au", "Au", "Au", "Au", "Au", "Au", "Au", "Au", "Au", "Au", "Au", "Au", "Au", "Au", "Au", "Au", "Au", "Au", "Au", "Au", "Au", "Au", "Au", "Au", "Au", "Au", "Au", "Au", "Au", "Au", "Au", "Au"], "positions_angstrom": [[-13.863, -2.092, 5.5], [-5.527, 2.805, 5.5], [-5.527, -2.092, 5.5], [-7.74, -3.398, 6.55], [-7.74, -8.296, 6.55], [-7.74, 1.498, 6.55], [-8.752, -3.938, 7.697], [-8.752, -8.835, 7.697], [-8.752, 0.959, 7.697], [-9.179, -0.573, 7.425], [-9.18, -5.47, 7.425], [-0.844, -0.573, 7.425], [-13.265, -1.136, 6.72], [-13.265, -6.033, 6.72], [-4.929, -1.136, 6.72], [-13.737, -4.517, 6.678], [-5.401, 0.38, 6.678], [-5.401, -4.517, 6.678], [-14.009, -2.089, 7.857], [-5.673, 2.808, 7.857], [-5.673, -2.089, 7.857], [-14.497, -3.112, 6.639], [-6.161, 1.785, 6.639], [-6.161, -3.112, 6.639], [-10.084, -3.034, 7.692], [-10.084, -7.931, 7.692], [-10.084, 1.863, 7.692], [-10.458, -1.474, 7.845], [-10.458, -6.371, 7.845], [-2.122, -1.474, 7.845], [-11.669, -1.141, 6.838], [-11.669, -6.038, 6.838], [-3.333, -1.141, 6.838], [-7.99, -8.707, 9.103], [-7.99, 1.087, 9.103], [-7.99, -3.81, 9.103], [-10.878, -1.165, 9.364], [-10.878, -6.062, 9.364], [-2.543, -1.165, 9.364], [-14.089, -3.881, 10.438], [-5.753, 1.016, 10.438], [-5.753, -3.881, 10.438], [-15.674, -4.156, 10.53], [-7.338, 0.741, 10.53], [-7.338, -4.156, 10.53], [-7.6, -5.707, 10.88], [-7.6, 4.087, 10.88], [-7.6, -0.81, 10.88], [-11.242, -1.03, 10.928], [-11.242, -5.927, 10.928], [-2.906, -1.03, 10.928], [-11.613, -4.384, 11.217], [-3.278, 0.513, 11.217], [-11.613, 0.513, 11.217], [-12.52, -1.937, 11.312], [-12.52, -6.834, 11.312], [-4.184, -1.937, 11.312], [-12.93, -3.488, 11.488], [-4.594, 1.408, 11.488], [-4.594, -3.488, 11.488], [-8.035, -8.143, 11.67], [-8.035, 1.65, 11.67], [-8.035, -3.246, 11.67], [-8.396, -1.706, 11.965], [-8.396, -6.602, 11.965], [-8.396, 3.191, 11.965], [-9.984, -1.459, 11.833], [-9.984, -6.356, 11.833], [-1.648, -1.459, 11.833], [-13.47, -3.736, 12.995], [-5.136, 1.141, 12.992], [-5.118, -3.752, 13.0], [-7.963, -6.213, 13.471], [-7.965, 3.574, 13.472], [-7.966, -1.316, 13.471], [-11.402, -3.882, 14.624], [-3.053, 0.997, 14.592], [-11.411, 1.021, 14.67], [-12.99, -4.123, 14.478], [-4.644, 0.76, 14.473], [-4.658, -4.128, 14.493], [-4.99, -5.678, 14.804], [-13.326, -5.676, 14.766], [-4.984, -0.785, 14.798], [-8.491, -1.039, 14.97], [-8.491, -5.942, 14.969], [-8.478, 3.852, 14.975], [-8.893, -4.394, 15.176], [-8.877, -9.288, 15.172], [-8.894, 0.509, 15.172], [-9.788, -1.935, 15.325], [-9.791, -6.838, 15.316], [-9.78, 2.966, 15.341], [-10.164, -3.484, 15.567], [-10.161, -8.391, 15.547], [-10.156, 1.418, 15.591], [-13.78, -3.238, 15.576], [-5.422, 1.66, 15.568], [-5.47, -3.24, 15.571], [-5.715, -6.586, 15.925], [-5.693, 3.212, 15.901], [-5.717, -1.687, 15.919], [-7.297, -6.307, 15.993], [-7.275, 3.481, 15.985], [-7.295, -1.396, 15.99], [-10.552, -3.658, 17.128], [-2.236, 1.22, 17.099], [-10.504, 1.245, 17.164], [-13.446, -1.347, 17.382], [-13.387, -6.226, 17.337], [-5.1, -1.356, 17.372], [-9.795, -3.572, 19.671], [-9.789, -8.492, 19.628], [-9.804, 1.273, 19.731], [-10.987, -3.936, 18.643], [-2.661, 0.95, 18.618], [-10.98, 0.95, 18.665], [-11.36, -0.606, 18.836], [-11.342, -5.494, 18.847], [-3.028, -0.604, 18.83], [-6.952, -5.585, 19.825], [-15.292, -5.584, 19.789], [-6.948, -0.702, 19.932], [-15.803, -4.578, 18.575], [-7.512, 0.257, 18.706], [-7.407, -4.456, 18.699], [-7.711, -6.979, 19.681], [-7.727, 2.807, 19.772], [-7.724, -2.092, 20.092], [-8.194, -8.494, 19.692], [-8.207, 1.295, 19.793], [-8.212, -3.589, 19.856], [-12.276, -3.04, 19.047], [-3.937, 1.86, 19.028], [-3.932, -3.042, 19.051], [-12.693, -1.504, 18.786], [-12.674, -6.394, 18.76], [-4.355, -1.51, 18.778], [-5.377, -5.866, 19.943], [-13.719, -5.872, 19.892], [-5.373, -0.986, 19.939], [-15.905, -4.534, 20.927], [-7.524, 0.406, 21.044], [-7.651, -4.653, 21.025], [-16.759, -0.105, 23.483], [-13.597, -0.807, 23.512], [-10.704, -1.497, 23.502], [-16.08, 2.702, 23.54], [-17.312, -2.91, 23.511], [-14.25, -3.579, 23.518], [-19.679, 0.61, 23.491], [-20.785, -5.004, 23.508], [-17.88, -5.706, 23.511], [-14.843, -6.372, 23.523], [-20.238, -2.197, 23.494], [-13.092, 2.004, 23.507], [-18.528, -8.482, 23.516], [-23.734, -4.284, 23.5], [-17.866, 1.659, 25.5], [-14.892, 0.933, 25.47], [-11.906, 0.253, 25.529], [-8.921, -0.425, 25.481], [-18.456, -1.132, 25.495], [-15.487, -1.832, 25.454], [-12.495, -2.552, 25.519], [-22.027, -3.256, 25.495], [-19.055, -3.934, 25.519], [-16.075, -4.637, 25.486], [-13.086, -5.352, 25.514], [-22.621, -6.048, 25.494], [-19.648, -6.737, 25.524], [-16.661, -7.447, 25.466], [-16.672, -0.089, 27.534], [-13.695, -0.789, 27.534], [-10.718, -1.488, 27.534], [-16.077, 2.709, 27.534], [-17.268, -2.887, 27.534], [-14.291, -3.587, 27.534], [-19.649, 0.61, 27.534], [-20.84, -4.986, 27.534], [-17.863, -5.686, 27.534], [-14.886, -6.385, 27.534], [-20.245, -2.188, 27.534], [-13.1, 2.01, 27.534], [-18.458, -8.484, 27.534], [-23.817, -4.286, 27.534], [-17.863, 1.66, 29.584], [-14.886, 0.96, 29.584], [-11.909, 0.261, 29.584], [-8.932, -0.439, 29.584], [-18.458, -1.138, 29.584], [-15.481, -1.838, 29.584], [-12.504, -2.538, 29.584], [-22.031, -3.237, 29.584], [-19.054, -3.937, 29.584], [-16.077, -4.636, 29.584], [-13.1, -5.336, 29.584], [-22.626, -6.035, 29.584], [-19.649, -6.735, 29.584], [-16.672, -7.434, 29.584]]}, "structure_relaxed_by_DFT": {"cell_angstrom": [[-8.336, 4.897, 0.0], [-8.336, -9.794, 0.0], [0.0, 0.0, 35.084]], "elements": ["O", "O", "O", "O", "O", "O", "Si", "Si", "Si", "O", "O", "O", "Si", "Si", "Si", "O", "O", "O", "O", "O", "O", "Si", "Si", "Si", "O", "O", "O", "Si", "Si", "Si", "O", "O", "O", "O", "O", "O", "O", "O", "O", "O", "O", "O", "Si", "Si", "Si", "O", "O", "O", "Si", "Si", "Si", "O", "O", "O", "O", "O", "O", "Si", "Si", "Si", "O", "O", "O", "Si", "Si", "Si", "O", "O", "O", "O", "O", "O", "O", "O", "O", "O", "O", "O", "Si", "Si", "Si", "O", "O", "O", "Si", "Si", "Si", "O", "O", "O", "O", "O", "O", "Si", "Si", "Si", "O", "O", "O", "Si", "Si", "Si", "O", "O", "O", "O", "O", "O", "O", "O", "O", "O", "O", "O", "Si", "Si", "Si", "O", "O", "O", "Si", "Si", "Si", "O", "O", "O", "O", "O", "O", "Si", "Si", "Si", "O", "O", "O", "Si", "Si", "Si", "O", "O", "O", "O", "O", "O", "Au", "Au", "Au", "Au", "Au", "Au", "Au", "Au", "Au", "Au", "Au", "Au", "Au", "Au", "Au", "Au", "Au", "Au", "Au", "Au", "Au", "Au", "Au", "Au", "Au", "Au", "Au", "Au", "Au", "Au", "Au", "Au", "Au", "Au", "Au", "Au", "Au", "Au", "Au", "Au", "Au", "Au", "Au", "Au", "Au", "Au", "Au", "Au", "Au", "Au", "Au", "Au", "Au", "Au", "Au", "Au"], "positions_angstrom": [[-13.863, -2.092, 5.5], [-5.527, 2.805, 5.5], [-5.527, -2.092, 5.5], [-7.74, -3.398, 6.55], [-7.74, -8.296, 6.55], [-7.74, 1.498, 6.55], [-8.752, -3.938, 7.697], [-8.752, -8.835, 7.697], [-8.752, 0.959, 7.697], [-9.179, -0.573, 7.425], [-9.18, -5.47, 7.425], [-0.844, -0.573, 7.425], [-13.265, -1.136, 6.72], [-13.265, -6.033, 6.72], [-4.929, -1.136, 6.72], [-13.737, -4.517, 6.678], [-5.401, 0.38, 6.678], [-5.401, -4.517, 6.678], [-14.009, -2.089, 7.857], [-5.673, 2.808, 7.857], [-5.673, -2.089, 7.857], [-14.497, -3.112, 6.639], [-6.161, 1.785, 6.639], [-6.161, -3.112, 6.639], [-10.084, -3.034, 7.692], [-10.084, -7.931, 7.692], [-10.084, 1.863, 7.692], [-10.458, -1.474, 7.845], [-10.458, -6.371, 7.845], [-2.122, -1.474, 7.845], [-11.669, -1.141, 6.838], [-11.669, -6.038, 6.838], [-3.333, -1.141, 6.838], [-7.99, -8.707, 9.103], [-7.99, 1.087, 9.103], [-7.99, -3.81, 9.103], [-10.878, -1.165, 9.364], [-10.878, -6.062, 9.364], [-2.543, -1.165, 9.364], [-14.089, -3.881, 10.438], [-5.753, 1.016, 10.438], [-5.753, -3.881, 10.438], [-15.674, -4.156, 10.53], [-7.338, 0.741, 10.53], [-7.338, -4.156, 10.53], [-7.6, -5.707, 10.88], [-7.6, 4.087, 10.88], [-7.6, -0.81, 10.88], [-11.242, -1.03, 10.928], [-11.242, -5.927, 10.928], [-2.906, -1.03, 10.928], [-11.613, -4.384, 11.217], [-3.278, 0.513, 11.217], [-11.613, 0.513, 11.217], [-12.52, -1.937, 11.312], [-12.52, -6.834, 11.312], [-4.184, -1.937, 11.312], [-12.93, -3.488, 11.488], [-4.594, 1.408, 11.488], [-4.594, -3.488, 11.488], [-8.035, -8.143, 11.67], [-8.035, 1.65, 11.67], [-8.035, -3.246, 11.67], [-8.396, -1.706, 11.965], [-8.396, -6.602, 11.965], [-8.396, 3.191, 11.965], [-9.984, -1.459, 11.833], [-9.984, -6.356, 11.833], [-1.648, -1.459, 11.833], [-13.476, -3.746, 12.988], [-5.142, 1.139, 12.986], [-5.132, -3.756, 12.991], [-7.957, -6.214, 13.466], [-7.957, 3.581, 13.464], [-7.958, -1.315, 13.465], [-11.408, -3.878, 14.608], [-3.055, 1.003, 14.575], [-11.41, 1.017, 14.63], [-12.995, -4.131, 14.478], [-4.646, 0.756, 14.473], [-4.66, -4.135, 14.486], [-4.992, -5.686, 14.791], [-13.327, -5.684, 14.766], [-4.982, -0.792, 14.785], [-8.487, -1.037, 14.967], [-8.489, -5.94, 14.967], [-8.48, 3.853, 14.969], [-8.896, -4.39, 15.152], [-8.88, -9.286, 15.159], [-8.894, 0.513, 15.153], [-9.789, -1.933, 15.306], [-9.791, -6.837, 15.304], [-9.788, 2.966, 15.309], [-10.167, -3.482, 15.557], [-10.166, -8.389, 15.544], [-10.163, 1.418, 15.569], [-13.793, -3.245, 15.567], [-5.427, 1.652, 15.565], [-5.465, -3.244, 15.565], [-5.713, -6.59, 15.924], [-5.697, 3.205, 15.908], [-5.71, -1.69, 15.919], [-7.296, -6.303, 15.987], [-7.282, 3.472, 15.977], [-7.291, -1.399, 15.983], [-10.556, -3.658, 17.11], [-2.253, 1.22, 17.086], [-10.534, 1.249, 17.128], [-13.426, -1.358, 17.367], [-13.396, -6.237, 17.339], [-5.083, -1.357, 17.36], [-9.772, -3.59, 19.641], [-9.776, -8.476, 19.604], [-9.785, 1.298, 19.673], [-10.976, -3.946, 18.637], [-2.658, 0.95, 18.621], [-10.978, 0.952, 18.647], [-11.34, -0.611, 18.798], [-11.333, -5.508, 18.806], [-3.015, -0.609, 18.812], [-6.931, -5.576, 19.818], [-15.281, -5.568, 19.802], [-6.946, -0.686, 19.901], [-15.785, -4.565, 18.574], [-7.482, 0.286, 18.663], [-7.386, -4.467, 18.665], [-7.692, -6.97, 19.658], [-7.704, 2.818, 19.742], [-7.722, -2.08, 19.991], [-8.18, -8.483, 19.697], [-8.188, 1.306, 19.766], [-8.185, -3.592, 19.825], [-12.263, -3.047, 19.035], [-3.942, 1.853, 19.02], [-3.933, -3.048, 19.033], [-12.675, -1.509, 18.783], [-12.674, -6.398, 18.768], [-4.348, -1.51, 18.781], [-5.355, -5.864, 19.927], [-13.704, -5.854, 19.893], [-5.37, -0.978, 19.922], [-15.907, -4.525, 20.926], [-7.541, 0.4, 21.004], [-7.618, -4.63, 20.996], [-16.783, -0.095, 23.511], [-13.611, -0.82, 23.494], [-10.695, -1.488, 23.476], [-16.086, 2.704, 23.539], [-17.339, -2.889, 23.502], [-14.237, -3.591, 23.494], [-19.671, 0.615, 23.46], [-20.805, -5.004, 23.466], [-17.894, -5.694, 23.49], [-14.833, -6.39, 23.516], [-20.252, -2.193, 23.463], [-13.116, 1.996, 23.482], [-18.527, -8.467, 23.492], [-23.728, -4.291, 23.538], [-17.879, 1.668, 25.456], [-14.892, 0.92, 25.425], [-11.908, 0.255, 25.465], [-8.934, -0.415, 25.436], [-18.481, -1.138, 25.457], [-15.486, -1.847, 25.405], [-12.49, -2.549, 25.461], [-22.006, -3.254, 25.46], [-19.066, -3.945, 25.459], [-16.078, -4.635, 25.423], [-13.086, -5.342, 25.459], [-22.613, -6.06, 25.451], [-19.661, -6.737, 25.46], [-16.673, -7.433, 25.421], [-16.674, -0.096, 27.421], [-13.697, -0.796, 27.421], [-10.72, -1.495, 27.421], [-16.079, 2.702, 27.421], [-17.27, -2.894, 27.421], [-14.293, -3.594, 27.421], [-19.652, 0.604, 27.421], [-20.842, -4.993, 27.421], [-17.865, -5.692, 27.421], [-14.888, -6.392, 27.421], [-20.247, -2.195, 27.421], [-13.102, 2.003, 27.421], [-18.461, -8.491, 27.421], [-23.819, -4.293, 27.421], [-17.865, 1.653, 29.471], [-14.888, 0.953, 29.471], [-11.911, 0.254, 29.471], [-8.934, -0.446, 29.471], [-18.461, -1.145, 29.471], [-15.484, -1.845, 29.471], [-12.507, -2.544, 29.471], [-22.033, -3.244, 29.471], [-19.056, -3.944, 29.471], [-16.079, -4.643, 29.471], [-13.102, -5.343, 29.471], [-22.628, -6.042, 29.471], [-19.652, -6.742, 29.471], [-16.674, -7.441, 29.471]]}, "notes_on_the_results": {"warnings": ["The face's reconstructions come from short searches, so the film or the bare face may prefer yet another."], "why_null": "Values of work_of_adhesion_J_per_m2, work_to_part_J_per_m2, work_to_part_before_sides_relax_J_per_m2, work_to_part_by_PET_MAD_J_per_m2, given_back_as_sides_relax_J_per_m2, contact_angle_degrees, first_layer_above_highest_ceramic_atom_angstrom, first_layer_to_nearest_ceramic_atom, electron_barrier_with_HSE06_edges_eV and barrier_range_over_the_middle_atoms_eV that aren't known to be sound are left out."}, "run_times": ["search of a film's placings with PET-MAD (200 atoms): 101 s on 16 vCPUs (AMD EPYC).", "r²SCAN+rVV10 relaxation of a slab, 5 runs (56 to 200 atoms): 61 to 728 s each on 16 vCPUs (AMD EPYC).", "r²SCAN+rVV10 single point of a bare slab, 2 runs (144 atoms): 50 to 63 s each on 16 vCPUs (AMD EPYC, Intel Xeon).", "r²SCAN+rVV10 single point of a bare film in the DFT code, 2 runs (56 atoms): 59 to 63 s each on 16 vCPUs (AMD EPYC).", "r²SCAN+rVV10 single point of a joined cell, 2 runs (200 atoms): 83 to 111 s each on 32 vCPUs (AMD EPYC, Intel Xeon).", "r²SCAN+rVV10 single point of a crystal (12 atoms): 40 s on 16 vCPUs (Intel Xeon).", "HSE06 single point of a crystal (12 atoms): 16 s on 16 vCPUs (Intel Xeon).", "search of a film's placings with PET-MAD (200 atoms): 161 s on 16 vCPUs (AMD EPYC).", "r²SCAN+rVV10 relaxation of a joined cell (200 atoms): 217 s on 32 vCPUs (AMD EPYC).", "r²SCAN+rVV10 relaxation of a bare slab, 2 runs (144 atoms): 117 to 328 s each on 16 vCPUs (AMD EPYC, Intel Xeon).", "r²SCAN+rVV10 relaxation of a bare film in the DFT code, 2 runs (56 atoms): 156 to 467 s each on 16 vCPUs (AMD EPYC, Intel Xeon)."]}